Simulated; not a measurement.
{"material": "amorphous Ti₀.₉Al₀.₁O₁.₉₅ on 4H-SiC", "family": "amorphous insulators on GaN and silicon carbide", "design": {"channel": "4H-SiC", "host": "Ti", "guest": "Al", "share": 0.1, "nitrogen": 0}, "what": "one cell of amorphous Ti₀.₉Al₀.₁O₁.₉₅", "formula": "Al4Ti32O70", "method": "Quenched from the melt with the learned potential PET-MAD, which also gave the vibrations, and relaxed with its cell in r²SCAN (our DFT code). The gap with vibrations is from one snapshot, so its difference from the gap at rest is noisy. A gap is at Γ. It passes over one filled level for every 20 anions, and up to as many empty ones that are spread over fewer than ten atoms. The number of empty levels that are passed over is 0 in r²SCAN, 0 in HSE06, and in dielectric-dependent PBE0 0 at rest and 2 in the snapshot. So those four gaps may not all end on the same level. With no empty level passed over in each, and the same filled ones, the gaps would be 3.46, 4.67, 5.30 and 4.58 eV. Our DFT code is version 0.2.0, and VASP is version 6.6.1, in our patched build r10. PET-MAD gives forces in two ways, as the gradient of its energy and by a quicker direct prediction, which needn't agree with it. This cell was quenched with the gradient, and the glasses in the method's own check against measurements with the direct forces. The optical permittivity is from r²SCAN in VASP.", "check_against_measurements": {"summary": "Barriers for holes were compared with 18 photoemission values from three groups, mostly of simple oxides on GaN. A change of insulator within one group's values was 0.63 eV off, against 1.03 eV for predicting no change, but among the metal oxides alone it was hardly better than predicting no change. Barriers for electrons failed the same check (1.6 eV off, no better than no change), and oxynitrides, the interface's own dipole and the other properties are unchecked.", "properties": {"barrier for holes": {"bar": "missed, with an error in a change of 0.63 eV, where 0.5 was allowed and predicting no change gives 1.03", "least_change_taken_as_resolved": "0.65 eV"}}, "failed": {"barrier for electrons": "an error in a change of 1.63 eV, against a bar of 0.50 and 1.60 for predicting no change"}}, "known_limit": "Against 12 measured cases on GaN and SiC, ten of this method's conduction edges were within about 0.8 eV, as often high as low. MgO's was about 3 eV too low, and that of an oxide of Al and Ti 1.5 eV too high. So a change in the barrier for electrons between insulators was no better than predicting none.", "caveats": ["By our own rule, a cell is partly crystallised if its cations' strongest Bragg peak is over half a perfect crystal's. Glassy ones have 0.15 to 0.4 of it, and some lie between.", "The hybrid's gaps of these glasses can miss those of real films by about 2 eV either way. Silica's is 9.9 eV against a measured 8.9 (Afanas'ev and Stesmans, 2000), and MgO's barriers on GaN are 2.3 eV for holes and 0.1 for electrons, against a measured 1.2 and 2.8 (Supardan and colleagues, 2019)."], "quench_ps": 14.4, "partly_crystallised": false, "density_g_cm3": 3.116, "optical_permittivity_zz": 4.235, "gap_ev": {"r2scan": 3.457, "hse06": 4.67, "dielectric_dependent_pbe0": 5.304, "dielectric_dependent_pbe0_with_vibrations": 4.914}, "cations": {"Al": {"anions_around": 4.5, "median_bond_angstrom": 1.815}, "Ti": {"anions_around": 5.062, "median_bond_angstrom": 1.888}}, "largest_force_left_ev_angstrom": 0.02, "structure_from_learned_potential": {"lattice_angstrom": [[11.414, 0.0, 0.0], [0.0, 11.414, 0.0], [0.0, 0.0, 11.414]], "sites_fractional": [["O", 0.448, 0.2451, 0.6791], ["Al", 0.5765, 0.9464, 0.3486], ["Ti", 0.5207, 0.1249, 0.566], ["Ti", 0.1244, 0.1996, 0.3459], ["Ti", 0.4935, 0.6612, 0.9549], ["Ti", 0.4733, 0.7365, 0.721], ["O", 0.6274, 0.4049, 0.6877], ["O", 0.6044, 0.5851, 0.203], ["O", 0.3321, 0.0172, 0.8512], ["O", 0.9623, 0.2997, 0.9459], ["O", 0.1083, 0.0968, 0.9771], ["O", 0.4235, 0.4393, 0.8344], ["O", 0.7284, 0.9102, 0.0936], ["Ti", 0.1612, 0.752, 0.1038], ["O", 0.6726, 0.0556, 0.2891], ["Ti", 0.9878, 0.3931, 0.2478], ["Al", 0.4402, 0.1268, 0.0219], ["Ti", 0.6856, 0.5377, 0.6285], ["Al", 0.9724, 0.0915, 0.5993], ["Ti", 0.7612, 0.062, 0.7446], ["O", 0.2848, 0.2008, 0.3312], ["O", 0.5464, 0.9676, 0.5008], ["O", 0.479, 0.1563, 0.1776], ["O", 0.9618, 0.0329, 0.7815], ["O", 0.0119, 0.7178, 0.1584], ["Ti", 0.3196, 0.6681, 0.3619], ["Ti", 0.5972, 0.2103, 0.2675], ["O", 0.9879, 0.5515, 0.5766], ["O", 0.1416, 0.8716, 0.8338], ["Ti", 0.0398, 0.445, 0.9509], ["O", 0.5714, 0.647, 0.6352], ["O", 0.0383, 0.2224, 0.2097], ["O", 0.7971, 0.5734, 0.7393], ["O", 0.1993, 0.2056, 0.7546], ["O", 0.7343, 0.9348, 0.8389], ["Ti", 0.3266, 0.0726, 0.2462], ["O", 0.8009, 0.1792, 0.8559], ["Ti", 0.6776, 0.7317, 0.1698], ["Ti", 0.1019, 0.5023, 0.4813], ["O", 0.3921, 0.3512, 0.1241], ["O", 0.2098, 0.6181, 0.4618], ["O", 0.9422, 0.7635, 0.7288], ["O", 0.9198, 0.0014, 0.2372], ["Ti", 0.0406, 0.0487, 0.1395], ["Ti", 0.7553, 0.2799, 0.9843], ["O", 0.1826, 0.3976, 0.5736], ["O", 0.0217, 0.4582, 0.1135], ["O", 0.1059, 0.9104, 0.0853], ["O", 0.5433, 0.8052, 0.8433], ["Ti", 0.7802, 0.5775, 0.9272], ["O", 0.8253, 0.0524, 0.6017], ["O", 0.0847, 0.3527, 0.3816], ["O", 0.396, 0.2301, 0.9117], ["O", 0.6351, 0.8197, 0.2917], ["O", 0.9001, 0.0823, 0.0408], ["O", 0.6118, 0.5849, 0.897], ["O", 0.7727, 0.6876, 0.0346], ["Ti", 0.35, 0.392, 0.9738], ["O", 0.6135, 0.2943, 0.9248], ["Ti", 0.969, 0.1415, 0.9071], ["Ti", 0.9741, 0.6102, 0.7318], ["O", 0.1979, 0.4021, 0.9593], ["O", 0.3735, 0.6633, 0.8275], ["O", 0.1377, 0.6506, 0.7427], ["Ti", 0.2159, 0.7167, 0.8551], ["O", 0.5506, 0.0318, 0.9748], ["O", 0.3139, 0.0536, 0.0819], ["O", 0.7082, 0.5142, 0.4665], ["O", 0.0021, 0.8142, 0.3886], ["O", 0.5959, 0.3773, 0.2635], ["O", 0.5543, 0.7698, 0.0595], ["Ti", 0.5279, 0.335, 0.7906], ["Ti", 0.4701, 0.4743, 0.1913], ["Ti", 0.0863, 0.9398, 0.432], ["O", 0.4239, 0.7642, 0.4333], ["O", 0.7232, 0.2021, 0.1309], ["O", 0.7782, 0.4362, 0.0021], ["O", 0.0162, 0.5454, 0.3337], ["O", 0.0504, 0.4405, 0.7803], ["O", 0.4228, 0.9737, 0.319], ["O", 0.3734, 0.8339, 0.6518], ["O", 0.6179, 0.108, 0.6906], ["O", 0.8322, 0.3996, 0.2763], ["O", 0.1561, 0.0332, 0.2725], ["Ti", 0.7148, 0.5019, 0.3107], ["Ti", 0.6294, 0.9022, 0.9538], ["Al", 0.0215, 0.8927, 0.7376], ["Ti", 0.3382, 0.1419, 0.7528], ["O", 0.555, 0.1978, 0.4244], ["O", 0.2851, 0.8196, 0.9957], ["O", 0.3858, 0.5321, 0.3078], ["O", 0.7994, 0.6495, 0.2759], ["O", 0.0401, 0.1073, 0.4522], ["O", 0.9464, 0.5772, 0.9032], ["Ti", 0.2239, 0.9629, 0.9566], ["Ti", 0.3845, 0.9024, 0.5093], ["O", 0.9898, 0.2356, 0.6478], ["O", 0.4176, 0.5483, 0.0464], ["Ti", 0.7837, 0.0396, 0.163], ["O", 0.0507, 0.9506, 0.5953], ["Ti", 0.1086, 0.3253, 0.6909], ["Ti", 0.9557, 0.6888, 0.2968], ["O", 0.2335, 0.9003, 0.4528], ["O", 0.249, 0.7286, 0.2319], ["O", 0.1565, 0.6418, 0.9827], ["O", 0.3703, 0.0623, 0.6004]]}, "structure_after_r2scan": {"lattice_angstrom": [[11.635, -0.018, 0.104], [-0.018, 11.304, -0.236], [0.104, -0.236, 11.188]], "sites_fractional": [["O", 0.433, 0.2441, 0.6653], ["Al", 0.5808, 0.9483, 0.3521], ["Ti", 0.5189, 0.1213, 0.5715], ["Ti", 0.1277, 0.1975, 0.3594], ["Ti", 0.4936, 0.6673, 0.9574], ["Ti", 0.4714, 0.7305, 0.7192], ["O", 0.6412, 0.3905, 0.6812], ["O", 0.6039, 0.577, 0.2024], ["O", 0.3215, 0.0111, 0.8439], ["O", 0.0262, 0.2984, 0.8963], ["O", 0.1059, 0.0855, 0.9827], ["O", 0.4467, 0.4339, 0.8183], ["O", 0.725, 0.9334, 0.0787], ["Ti", 0.16, 0.7501, 0.1024], ["O", 0.676, 0.0597, 0.2984], ["Ti", 0.9922, 0.3894, 0.2455], ["Al", 0.4335, 0.1644, 0.0373], ["Ti", 0.6897, 0.5303, 0.63], ["Al", 0.9699, 0.0889, 0.6091], ["Ti", 0.756, 0.0795, 0.7487], ["O", 0.2855, 0.1972, 0.3485], ["O", 0.5503, 0.9615, 0.5082], ["O", 0.4748, 0.1524, 0.2006], ["O", 0.9626, 0.04, 0.7817], ["O", 0.0123, 0.7045, 0.1502], ["Ti", 0.3155, 0.6546, 0.3568], ["Ti", 0.596, 0.2086, 0.2787], ["O", 0.9775, 0.5608, 0.5713], ["O", 0.1393, 0.872, 0.8398], ["Ti", 0.063, 0.4773, 0.9433], ["O", 0.5739, 0.6356, 0.6365], ["O", 0.0501, 0.2164, 0.2166], ["O", 0.797, 0.5732, 0.7437], ["O", 0.1862, 0.1886, 0.7373], ["O", 0.7128, 0.955, 0.8338], ["Ti", 0.3275, 0.0679, 0.2561], ["O", 0.8098, 0.1945, 0.867], ["Ti", 0.6736, 0.7225, 0.1716], ["Ti", 0.0994, 0.4973, 0.4916], ["O", 0.4185, 0.3283, 0.0939], ["O", 0.2129, 0.6064, 0.4642], ["O", 0.9346, 0.7738, 0.7378], ["O", 0.9185, 0.9953, 0.2344], ["Ti", 0.0391, 0.0509, 0.146], ["Ti", 0.7358, 0.2794, 0.9918], ["O", 0.1636, 0.3956, 0.5922], ["O", 0.0255, 0.4372, 0.1001], ["O", 0.1103, 0.9059, 0.0952], ["O", 0.5333, 0.809, 0.8468], ["Ti", 0.7833, 0.5778, 0.929], ["O", 0.8216, 0.0542, 0.6062], ["O", 0.0812, 0.353, 0.3867], ["O", 0.3867, 0.2271, 0.8953], ["O", 0.6472, 0.8233, 0.2941], ["O", 0.9052, 0.116, 0.0575], ["O", 0.6143, 0.593, 0.9033], ["O", 0.7719, 0.695, 0.0409], ["Ti", 0.3636, 0.3984, 0.9496], ["O", 0.6008, 0.2868, 0.9274], ["Ti", 0.9788, 0.1512, 0.9116], ["Ti", 0.9666, 0.6194, 0.7306], ["O", 0.2168, 0.4219, 0.9287], ["O", 0.3737, 0.6563, 0.8238], ["O", 0.1339, 0.6625, 0.7287], ["Ti", 0.2173, 0.7194, 0.8427], ["O", 0.5307, 0.0475, 0.9844], ["O", 0.3114, 0.0704, 0.0876], ["O", 0.7168, 0.5071, 0.4658], ["O", 0.0075, 0.8108, 0.3832], ["O", 0.5962, 0.3754, 0.2666], ["O", 0.5536, 0.7768, 0.0668], ["Ti", 0.5386, 0.3119, 0.7723], ["Ti", 0.477, 0.464, 0.1829], ["Ti", 0.0916, 0.9365, 0.4327], ["O", 0.4215, 0.7509, 0.4231], ["O", 0.7093, 0.2019, 0.1372], ["O", 0.78, 0.433, 0.9994], ["O", 0.0199, 0.5424, 0.3284], ["O", 0.0414, 0.467, 0.7768], ["O", 0.4267, 0.9684, 0.3267], ["O", 0.3721, 0.8216, 0.6485], ["O", 0.6155, 0.1433, 0.7044], ["O", 0.8374, 0.3895, 0.2682], ["O", 0.1579, 0.0301, 0.2813], ["Ti", 0.7211, 0.4948, 0.307], ["Ti", 0.6121, 0.9204, 0.9561], ["Al", 0.0238, 0.8956, 0.7436], ["Ti", 0.3266, 0.1383, 0.7494], ["O", 0.552, 0.1998, 0.4384], ["O", 0.2849, 0.8145, 0.9947], ["O", 0.3798, 0.5141, 0.2947], ["O", 0.7996, 0.6403, 0.2742], ["O", 0.0413, 0.105, 0.4613], ["O", 0.9416, 0.5939, 0.9118], ["Ti", 0.2285, 0.9648, 0.9637], ["Ti", 0.3846, 0.8951, 0.5054], ["O", 0.9748, 0.2418, 0.6493], ["O", 0.4217, 0.5426, 0.0448], ["Ti", 0.7859, 0.0487, 0.1652], ["O", 0.0492, 0.9469, 0.5976], ["Ti", 0.0893, 0.32, 0.7134], ["Ti", 0.9552, 0.6827, 0.2924], ["O", 0.2356, 0.8923, 0.4536], ["O", 0.2442, 0.7191, 0.2297], ["O", 0.1526, 0.6362, 0.9688], ["O", 0.3708, 0.0502, 0.5988]]}, "run_times": ["r²SCAN and HSE06 on the channel's crystal in our DFT code (8 atoms): 8 s on 16 vCPUs (Intel Xeon).", "melt and quench of the insulator on the channel with PET-MAD, 10 runs (283 atoms): 729 to 1,799 s each on 16 vCPUs (AMD EPYC, Intel Xeon).", "r²SCAN relaxation of the stack in our DFT code, 10 runs (379 atoms): 219 to 431 s each on 16 vCPUs (AMD EPYC, Intel Xeon).", "melt, quench and vibrations of the glass with PET-MAD, on its energy's gradient, 6 runs (106 atoms): 1,972 to 2,192 s each on 4 vCPUs (Intel Xeon).", "r²SCAN relaxation of the glass in our DFT code, 6 runs (106 atoms): 150 to 600 s each on 16 vCPUs (AMD EPYC).", "levels of the glass in our DFT code, once with HSE06 and twice with dielectric-dependent PBE0, 6 runs (106 atoms): 259 to 404 s each on 16 vCPUs (AMD EPYC)."]}